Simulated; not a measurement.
{"formula": "RaMgBiH", "space_group": "P3m1", "property": "relaxed structure and formation energy", "method": {"name": "r²SCAN+rVV10", "program": "our DFT code", "known_error": "On compounds with a large volume per atom in our tests, it missed measured formation enthalpies by 0.06 eV per atom and volumes by 1.7% on average."}, "notes": ["A learned potential took the relaxation's first steps, and DFT finished it. No distortion of lower symmetry was looked for, except any that an order of spins or orbitals brings, so the crystal may be unstable against one.", "The values with spin–orbit coupling rest on a further run, with no atom moved. All the others leave it out. In our tests on six compounds, our DFT code and VASP differed by 0.01 eV per atom on average in the coupling's effect on the formation energy.", "The hull is built from a list of measured and predicted phases of these elements, in the same method. Most of those were relaxed by a learned potential and then loosely by DFT, which in a few left the potential's cell as it was.", "Without spin–orbit coupling, which lowers free atoms of Tl, Pb, Bi and Po, the cohesive energy is too high.", "The formation energy leaves out zero-point energy, which matters with so much hydrogen.", "The formation energy is relative to bcc Ra, hcp Mg, rhombohedral Bi and H₂ molecules.", "Our list of phases has no other structure of this formula, so none was compared.", "Nearly all the compounds of Ra from which the hull is built are copies of like elements' compounds, so a missing competing phase is likelier than usual.", "Radium has no stable isotope, so this crystal is radioactive.", "Without spin–orbit coupling, the gap in r²SCAN+rVV10 of a compound of Pb, Bi or Po can be far wider than the real one, as it is in PbTe and Bi₂Te₃.", "With spin–orbit coupling a gap in r²SCAN+rVV10 is usually too narrow, so it needn't be nearer the real one than the gap without."], "structure": {"cell": {"a": 4.869, "c": 5.452}, "sites": [["Ra", "1a", 0, 0, 0], ["Mg", "1b", "1/3", "2/3", 0.4378], ["Bi", "1c", "2/3", "1/3", 0.5436], ["H", "1b", "1/3", "2/3", 0.0905]], "relaxed_in": "r²SCAN+rVV10", "before_relaxation": {"source": "a guess, made by putting other elements into another crystal's structure, with its cell estimated from like compounds, by learned potentials and a fit to DFT's volumes", "space_group": "P3m1", "cell": {"a": 4.975, "c": 5.502}, "sites": [["Ra", "1a", 0, 0, 0], ["Mg", "1b", "1/3", "2/3", 0.436], ["Bi", "1c", "2/3", "1/3", 0.5413], ["H", "1b", "1/3", "2/3", 0.0933]]}}, "values": {"formation_energy_eV_per_atom": -0.759, "energy_above_hull_meV_per_atom": 0, "cohesive_energy_eV_per_atom": 2.85, "band_gap_eV": 1.89, "gap_is_direct": false, "least_direct_gap_eV": 2.04, "density_g_per_cm3": 6.83, "volume_Å3_per_atom": 27.99, "magnetic_order": "none", "formation_energy_with_spin_orbit_eV_per_atom": -0.744, "band_gap_with_spin_orbit_eV": 1.37, "least_direct_gap_with_spin_orbit_eV": 1.61, "dimensions_of_bonding": 3, "is_polar": true, "nearest_neighbours_Å": {"Mg–H": 1.89, "Ra–H": 2.85, "Mg–Bi": 2.87}, "neighbours": {"Ra": "3 H at 2.85 Å, 3 Mg at 3.69 Å and 3 Bi at 3.75 Å [3 more Bi at 4.08 Å]", "Mg": "1 H at 1.89 Å and 3 Bi at 2.87 Å [MgHBi₃ tetrahedron, angles 102 to 116°]", "Bi": "3 Mg at 2.87 Å and 3 Ra at 3.75 Å [3 more Ra at 4.08 Å]", "H": "1 Mg at 1.89 Å and 3 Ra at 2.85 Å"}, "lowest_mixture_of_other_formulas": [{"formula": "Ra2MgBi2", "space_group": "Ibam", "share_of_atoms": 0.375, "formation_energy_eV_per_atom": -0.937, "structure_is_by_analogy": true}, {"formula": "Ra2Mg3H10", "space_group": "C2/m", "share_of_atoms": 0.375, "formation_energy_eV_per_atom": -0.451, "structure_is_by_analogy": true}, {"formula": "RaMg2Bi2", "space_group": "P-3m1", "share_of_atoms": 0.25, "formation_energy_eV_per_atom": -0.738, "structure_is_by_analogy": true}], "energy_above_that_mixture_meV_per_atom": -54}, "notes_on_the_results": {"notes": ["Through its 3 H, Ra shares corners with 6 Ra (Ra–H–Ra 117°). That count leaves out Mg and Bi.", "The relaxed crystal is itself among the listed phases, one built by analogy with a form of BaMgBiH.", "No moments survive from a start with parallel spins.", "The band gap is indirect, from A to Γ. The least direct gap lies at Γ."]}, "run_times": {"relaxation_and_ground_state": ["The learned potential PET-MAD, first guess at the structure, which DFT may not use (4 atoms): 16 s on 4 vCPUs (AMD EPYC).", "Our DFT code, r²SCAN+rVV10 single point, 3 runs (4 atoms): from 15 s (4×4×4 k-mesh) to 33 s (100 k-points, spin-polarised) on 4 vCPUs (Intel Xeon), summing to 71 s.", "Our DFT code, r²SCAN+rVV10 relaxation (4 atoms, 100 k-points, 7 steps): 1.7 min on 4 vCPUs (Intel Xeon).", "Our DFT code, r²SCAN+rVV10 single point with band energies, 2 runs (4 atoms, 5×5×5 k-mesh): 17 s (bands at 75 k-points) and 18 s (bands at 17 k-points) on 4 vCPUs (Intel Xeon).", "Our DFT code, r²SCAN+rVV10+SOC single point with band energies (4 atoms, 4×4×4 k-mesh, bands at 10 k-points): 38 s on 4 vCPUs (Intel Xeon).", "Our DFT code, r²SCAN+rVV10+SOC single point with band energies (4 atoms, 4×4×4 k-mesh, with a search for the band edges over many further k-points): 37 s on 16 vCPUs (Intel Xeon).", "Together these used 27 vCPU-minutes."]}}